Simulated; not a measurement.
{"formula": "ZrI4", "space_group": "C2/c", "property": "electronic permittivity and Born charges", "method": {"name": "HSE06 perturbation theory, with the ions held, on the structure from r²SCAN+rVV10", "program": "dft", "known_error": "In our tests of HSE06 on 19 crystals without moments, the electronic permittivity was typically 2% from the measured one, and at worst 35% too low."}, "notes": ["The indices and the reflectance, at normal incidence, hold well below the gap and above the vibrations, and the polarisability is by Clausius and Mossotti's relation. A single permittivity is a mean over directions, and the single index and the reflectance follow from the mean electronic permittivity. The principal indices are listed lowest first, and the birefringence is their spread.", "Tensors have x along a and y in the plane of a and b, and a Born tensor is that of the atom at its site's listed position, with a row for each direction of the field. An element's sites are numbered in the structure's order.", "The structure's stability wasn't tested in HSE06.", "The values leave out spin–orbit coupling.", "The remaining notes are on the crystal's structure and ground state.", "The gap of a halide in r²SCAN+rVV10 is typically 25 to 35% too narrow, by our tests.", "With spin–orbit coupling a gap in r²SCAN+rVV10 is usually too narrow, so it needn't be nearer the real one than the gap without."], "caution": "Some of these results are doubtful; see the notes after them.", "values": {"electronic_permittivity": 4.79, "refractive_index": 2.19, "principal_refractive_indices": [2.128, 2.186, 2.25], "birefringence": 0.122, "reflectance_below_the_gap": 0.139, "electronic_polarisability_Å3_per_formula_unit": 27.1, "electronic_permittivity_tensor": [[4.81, 0, -0.27], [0, 4.78, 0], [-0.27, 0, 4.78]], "born_charges_e": [{"site": "Zr", "mean": 4.2, "tensor": [[4.21, -0.14, -0.68], [-0.31, 4.13, 0.47], [-0.61, 0.61, 4.27]]}, {"site": "I1", "mean": -0.98, "tensor": [[-0.3, 0.07, 0.05], [0.19, -2.28, 0.08], [0.04, 0.01, -0.36]]}, {"site": "I2", "mean": -1.11, "tensor": [[-0.23, 0, 0.07], [0.09, -1.32, 0.52], [-0.02, 0.62, -1.79]]}, {"site": "I3", "mean": -1.1, "tensor": [[-1.35, 0.05, 0.62], [0, -0.21, 0.09], [0.61, 0.1, -1.75]]}, {"site": "I4", "mean": -1.01, "tensor": [[-2.33, 0.15, -0.07], [0.12, -0.31, -0.06], [-0.02, -0.13, -0.37]]}]}, "structure": {"cell": {"a": 11.826, "b": 11.837, "c": 12.982, "beta": 116.33}, "sites": [["Zr", "8f", 0.078, 0.1398, 0.1247], ["I", "8f", 0.0537, 0.3681, 0.1159], ["I", "8f", 0.0639, 0.117, 0.6207], ["I", "8f", 0.1754, 0.1172, 0.3705], ["I", "8f", 0.1882, 0.3756, 0.8652]], "relaxed_in": "r²SCAN+rVV10", "starting_structure": "a calculated one from the Materials Cloud three-dimensional crystals database, as copied in the data set Massive Atomic Diversity"}, "ground_state": {"method": "r²SCAN+rVV10", "program": "dft", "energy_above_hull_meV_per_atom": 0, "magnetic_order": "none"}, "notes_on_the_results": {"notes": ["Those differ slightly, which adds to the error of any difference between the runs, and can by itself fail a check.", "The field's k-mesh was a little too coarse. So HSE06's response is corrected by two thirds of the change that r²SCAN shows from that mesh to a converged one, since HSE06's electronic permittivity changed by about that share in our tests. Uncorrected, the mean electronic permittivity is 4.71.", "The remaining notes are on the crystal's structure and ground state.", "The ground state's band edges weren't searched for again with spin–orbit coupling, so its gap with that may be too wide."]}, "run_times": {"this_property": ["HSE06 single point (20 atoms, 9 k-points): 27 s on 16 vCPUs (Intel Xeon).", "HSE06 DFPT permittivity and Born charges with their ground state (20 atoms, 9 k-points): 51 min on 32 vCPUs (Intel Xeon).", "r²SCAN DFPT permittivity and Born charges with their ground state (20 atoms, 9 k-points): 4.6 min on 16 vCPUs (Intel Xeon).", "r²SCAN DFPT permittivity and Born charges with their ground state (20 atoms, 24 k-points, further k-points of its own for the field's response): 55 s on 16 vCPUs (Intel Xeon).", "Together these used 29 vCPU-hours."]}}